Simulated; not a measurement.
{"formula": "Ra2CoF6", "space_group": "I4/mmm", "property": "Bader charges", "method": {"name": "r²SCAN+U (U = 2.3 eV on Co), with Bader's analysis of the density", "program": "our DFT code", "known_error": "In our tests on over 100 crystals, our DFT code's and VASP's mean charges of an element differed by 0.01 e in the median, and by about 0.3 e at most, in perchlorates, where our DFT code's match a calculation with all the electrons."}, "notes": ["A Bader charge is not an oxidation state: in a salt it's usually smaller, and in an alloy it also counts how the atoms share the space.", "Our own script averages the atoms' charges, and gives any maximum of the density on a bond between two like atoms of a non-metal or metalloid to those atoms.", "The values leave out spin–orbit coupling.", "The remaining notes are on the crystal's structure and ground state.", "Nearly all the compounds of Ra from which the hull is built are copies of like elements' compounds, so a missing competing phase is likelier than usual.", "In our tests on five chlorides and bromides, the gap in r²SCAN with a U was up to 1.5 eV too narrow. We have tested no fluoride, whose gap may be several eV too narrow.", "r²SCAN+U can choose the wrong magnetic order, or give one to a crystal that really has none."], "structure": {"cell": {"a": 4.186, "c": 16.465}, "sites": [["Ra", "4e", 0, 0, 0.3516], ["Co", "2a", 0, 0, 0], ["F", "4c", 0, 0.5, 0], ["F", "4d", 0, 0.5, 0.25], ["F", "4e", 0, 0, 0.119]], "relaxed_in": "r²SCAN+U (U = 2.3 eV on Co)", "starting_structure": "a calculated one, made by putting other elements into a structure from the Materials Project or the Crystallography Open Database, with its cell estimated from like compounds, by learned potentials and a fit to DFT's volumes"}, "values": {"mean_charges_e": {"Ra": 1.76, "Co": 1.52, "F": -0.84}, "mean_basin_volumes_Å3": {"Ra": 26.3, "Co": 9.0, "F": 13.8}}, "ground_state": {"method": "r²SCAN+U", "program": "our DFT code", "energy_above_hull_meV_per_atom": 0, "magnetic_order": "antiferromagnetic"}, "run_times": {"this_property": ["Our DFT code, r²SCAN+U single point with Bader charges (18 atoms, 150 k-points, spin-polarised): 20 s on 16 vCPUs (AMD EPYC)."]}}